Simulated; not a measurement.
{"material": "amorphous SiO₂/largely crystalline HfO₂ with an oxide layer of 75% Be and 25% Th", "family": "dipole layers between amorphous silica and largely crystalline hafnia", "design": {"dopant": "Be", "codopant": "Th", "share": 25}, "added_cations_1e14_per_cm2": {"Be": 5.44, "Th": 1.81}, "method": "Learned potentials made this structure. NEP89 quenched the two films, and PET-MAD relaxed them, and then, with every mass set to 25 u, melted the middle of the stack at 5000 K, held it at 3200 K for 4.5 ps, cooled it to 1400 K in 9 ps and then to 100 K, and relaxed it. r²SCAN at 500 eV (PAW, Γ point, dipole correction) then relaxed it for up to 12 steps, towards 0.12 eV/Å. Atoms tagged 0 stayed where the potentials put them, and those tagged 2 moved as one body. The undoped stacks' and crystalline oxides' values were calculated beforehand in the DFT code, with the same PAW files. A threshold shift is the vacuum step of a blank, which is the same stack with a layer of HfO₂, less this stack's.", "check_against_measurements": "This method missed its check: for six elements, differences between mean shifts were 0.32 V off, where 0.25 was allowed and predicting no change gives 0.44. That supports a large change's direction, and not its size. The other quantities are unchecked. No measured shift was compared for Be. No measured shift was compared for Th.", "limits": "There is no silicon channel, gate metal or fixed charge, and the layer was put at the interface by hand. The potentials have no explicit long-range electrostatics. PET-MAD's energies favour large dipoles more than r²SCAN's do, so it probably exaggerates differences between layers. The slab's free faces can set its gap. The melt's height is fixed by an assumed volume for each oxide, which the added thickness mostly repeats.", "note": "This is one small glass. Its step scatters from glass to glass by 0.6 to 1.2 V, depending on the layer, so only the mean of many is a prediction. A state's shares are as the DFT code divides it among the atoms, and another division would give other shares.", "zero_of_the_shifts": "The blank only adds HfO₂ to HfO₂, which should shift nothing, yet its vacuum step lies 0.26 ± 0.05 V from that of the stack with no layer, for an unknown cause. So the zero of these shifts is unsure by about that much, and those from the blank were mostly more negative than the measured ones. This layer's mean shift is negative from the blank and positive from the stack with no layer, so the calculation doesn't show which way it moves a threshold.", "threshold_shift_of_all_cells_V": {"mean": -0.109, "standard_error": 0.065, "cells": 127, "mean_from_the_stack_with_no_layer": 0.157}, "r2SCAN": {"vacuum_step_hafnia_less_silica_eV": -1.811, "slab_gap_eV": 3.755, "highest_filled_state_shares": {"O": 0.94, "Si": 0.03, "Hf": 0.01, "Be": 0.02, "Th": 0.0}, "lowest_empty_state_shares": {"O": 0.4, "Si": 0.0, "Hf": 0.6, "Be": 0.0, "Th": 0.0}, "threshold_shift_V": 0.286, "largest_force_left_eV_per_angstrom": 0.086, "dopants": {"Be": {"effective_coordination_number": 3.17, "oxygen_bond_angstrom": 1.583, "share_of_its_oxygens_on_Si": 0.56, "share_of_its_oxygens_on_Hf": 0.44}, "Th": {"effective_coordination_number": 5.84, "oxygen_bond_angstrom": 2.339, "share_of_its_oxygens_on_Si": 0.0, "share_of_its_oxygens_on_Hf": 0.9}}, "Si_O_Si_bridges": 41, "oxygens_on_one_Si": 14, "O_O_bonds": 0}, "structure_from_the_learned_potentials": {"cell_angstrom": [10.5, 10.5, 28.0], "elements": "O Si Si O O O Si O O O O Si O Si Si O Si Si O O O Si Si O O O O O O O O O Si O O O Si Si O O O Si O O O O Si O Si O Si O O O O Si O O Si Si O O Si Si O O Si O Si O O O Hf O O Hf O O Hf O O O Hf Hf Hf O O Hf O O Hf O O Hf O O O Hf O O O O O O Hf Hf O O O O O O O O O O O Hf Hf O O O O O O Hf Hf O O Hf O O Hf Hf Hf O O O O Hf O Hf Hf Hf Be O Be Be O Be Th O O Be Be O O O O O Th O", "tags": "110111100111101011111011101101111001010000000011000001100111110010010000122122112221122122111222111111122111211212221221112122122211222221111221111111111111111111", "positions_angstrom": [[1.377, 2.614, 9.832], [1.767, 8.198, 9.393], [0.545, 3.571, 8.815], [8.949, 1.364, 14.315], [10.104, 4.403, 9.827], [8.073, 2.86, 12.244], [5.584, 3.216, 13.488], [4.433, 6.752, 5.228], [5.133, 9.379, 5.724], [8.538, 9.641, 10.548], [4.864, 5.509, 9.452], [9.603, 5.635, 10.69], [7.919, 7.676, 14.812], [8.955, 9.348, 6.865], [4.959, 0.844, 11.546], [5.259, 4.156, 5.284], [3.233, 5.062, 14.036], [6.903, 9.028, 14.642], [1.941, 0.869, 17.116], [2.836, 9.2, 10.137], [5.994, 4.352, 12.389], [8.358, 6.497, 8.118], [2.4, 9.808, 11.568], [5.868, 10.233, 10.705], [0.557, 2.715, 12.528], [4.256, 7.725, 7.666], [8.96, 6.696, 9.616], [8.388, 5.358, 11.718], [6.817, 6.023, 8.042], [1.272, 0.466, 11.562], [0.366, 6.083, 11.53], [5.671, 8.435, 15.608], [5.908, 0.718, 9.353], [9.848, 2.943, 7.841], [9.446, 10.3, 8.079], [3.669, 0.122, 12.194], [4.066, 5.213, 5.662], [0.595, 1.902, 11.144], [5.896, 3.523, 7.694], [5.955, 1.586, 5.769], [10.474, 4.151, 5.551], [6.244, 3.152, 6.148], [1.408, 8.662, 7.902], [2.59, 8.597, 5.661], [10.284, 9.016, 5.939], [8.441, 7.936, 7.438], [7.349, 4.138, 11.534], [9.742, 1.427, 10.351], [6.064, 0.06, 6.382], [7.864, 3.404, 5.962], [1.165, 8.214, 6.369], [2.559, 4.74, 5.214], [1.379, 4.453, 7.718], [7.452, 1.15, 9.161], [7.624, 10.072, 15.608], [1.242, 4.994, 6.166], [0.971, 6.608, 6.197], [2.515, 6.729, 9.28], [8.372, 2.75, 13.863], [8.846, 0.386, 9.512], [4.868, 1.751, 10.132], [7.022, 4.07, 9.945], [9.262, 3.897, 6.626], [3.867, 6.323, 8.455], [9.015, 8.207, 12.351], [5.434, 0.229, 7.882], [4.122, 8.143, 6.067], [0.486, 8.355, 10.325], [6.134, 4.733, 8.756], [9.126, 5.378, 7.268], [7.634, 10.082, 6.225], [3.843, 5.244, 7.261], [5.497, 10.174, 18.67], [5.562, 7.606, 20.969], [5.561, 10.329, 20.775], [7.264, 2.251, 17.535], [9.062, 7.605, 20.967], [7.314, 5.119, 22.73], [1.949, 5.146, 18.62], [5.574, 6.416, 17.198], [9.064, 10.329, 20.776], [0.311, 2.679, 22.78], [9.062, 3.826, 22.357], [9.061, 4.946, 18.605], [3.848, 2.072, 17.06], [3.811, 5.12, 22.73], [9.06, 2.355, 20.967], [3.884, 7.56, 16.429], [3.811, 7.928, 22.782], [7.312, 2.678, 22.786], [9.219, 10.11, 18.635], [0.306, 1.013, 19.124], [0.2, 6.236, 19.103], [9.063, 9.076, 22.359], [0.312, 7.928, 22.782], [0.313, 10.37, 22.733], [6.759, 9.405, 13.097], [0.372, 2.307, 17.284], [2.164, 6.631, 17.276], [7.4, 6.252, 19.014], [7.389, 3.692, 18.923], [0.581, 9.065, 18.494], [8.88, 5.911, 16.696], [0.311, 5.12, 22.73], [2.063, 3.826, 22.357], [1.435, 6.802, 12.917], [0.259, 3.793, 18.637], [5.661, 0.959, 17.166], [7.312, 10.368, 22.732], [3.792, 1.089, 19.078], [5.402, 3.447, 17.4], [9.064, 5.079, 20.773], [4.188, 3.742, 14.104], [2.063, 10.328, 20.775], [5.563, 5.08, 20.774], [5.563, 2.355, 20.97], [8.924, 3.466, 16.896], [5.563, 3.826, 22.357], [7.312, 6.491, 21.257], [3.839, 5.776, 19.177], [1.606, 4.781, 14.098], [3.69, 6.064, 15.213], [2.063, 2.354, 20.968], [7.377, 0.918, 19.11], [3.812, 2.679, 22.783], [3.812, 1.239, 21.258], [5.684, 5.043, 18.644], [7.313, 7.927, 22.784], [2.061, 5.079, 20.774], [2.062, 9.075, 22.358], [9.122, 1.003, 17.143], [2.449, 8.808, 15.699], [0.311, 6.49, 21.256], [5.563, 9.076, 22.359], [0.311, 1.24, 21.257], [2.062, 7.606, 20.966], [3.812, 10.37, 22.734], [2.474, 3.497, 17.529], [8.997, 8.481, 17.48], [2.167, 10.173, 18.699], [1.956, 8.787, 12.75], [7.311, 1.24, 21.259], [3.812, 6.491, 21.256], [7.302, 7.49, 16.951], [9.012, 0.274, 15.44], [3.628, 1.352, 15.262], [9.096, 7.577, 13.752], [9.028, 4.581, 15.798], [10.484, 7.096, 14.299], [7.839, 9.215, 12.026], [0.366, 7.826, 16.447], [3.827, 9.04, 18.181], [10.438, 9.929, 15.428], [0.563, 3.494, 14.0], [9.629, 8.558, 10.948], [6.796, 8.812, 18.389], [6.843, 3.062, 14.556], [0.817, 2.452, 15.314], [3.241, 6.008, 12.715], [9.337, 4.019, 14.367], [1.802, 0.384, 14.639], [5.454, 1.784, 12.749]]}, "structure_after_r2SCAN": {"cell_angstrom": [10.5, 10.5, 28.0], "elements": "O Si Si O O O Si O O O O Si O Si Si O Si Si O O O Si Si O O O O O O O O O Si O O O Si Si O O O Si O O O O Si O Si O Si O O O O Si O O Si Si O O Si Si O O Si O Si O O O Hf O O Hf O O Hf O O O Hf Hf Hf O O Hf O O Hf O O Hf O O O Hf O O O O O O Hf Hf O O O O O O O O O O O Hf Hf O O O O O O Hf Hf O O Hf O O Hf Hf Hf O O O O Hf O Hf Hf Hf Be O Be Be O Be Th O O Be Be O O O O O Th O", "tags": "110111100111101011111011101101111001010000000011000001100111110010010000122122112221122122111222111111122111211212221221112122122211222221111221111111111111111111", "positions_angstrom": [[1.442, 2.569, 9.726], [1.837, 8.216, 9.359], [0.545, 3.571, 8.815], [9.243, 1.263, 14.003], [10.115, 4.351, 9.864], [8.211, 2.827, 12.076], [5.806, 3.142, 13.493], [4.433, 6.752, 5.228], [5.133, 9.379, 5.724], [8.569, 9.626, 10.477], [4.863, 5.503, 9.448], [9.673, 5.649, 10.661], [8.107, 7.665, 14.646], [8.955, 9.348, 6.865], [5.076, 0.841, 11.515], [5.259, 4.156, 5.284], [3.452, 4.967, 13.795], [7.088, 9.024, 14.486], [2.191, 0.789, 16.818], [2.975, 9.215, 10.003], [6.17, 4.323, 12.435], [8.358, 6.497, 8.118], [2.548, 9.763, 11.449], [5.929, 10.227, 10.635], [0.764, 2.709, 12.378], [4.256, 7.725, 7.666], [9.027, 6.697, 9.586], [8.481, 5.377, 11.713], [6.817, 6.023, 8.042], [1.401, 0.409, 11.501], [0.486, 6.116, 11.402], [5.882, 8.452, 15.478], [5.958, 0.747, 9.318], [9.848, 2.943, 7.841], [9.446, 10.3, 8.079], [3.768, 0.125, 12.127], [4.066, 5.213, 5.662], [0.725, 1.844, 11.045], [5.896, 3.523, 7.694], [5.955, 1.586, 5.769], [10.474, 4.151, 5.551], [6.244, 3.152, 6.148], [1.408, 8.662, 7.902], [2.59, 8.597, 5.661], [10.284, 9.016, 5.939], [8.441, 7.936, 7.438], [7.462, 4.148, 11.487], [9.837, 1.368, 10.327], [6.064, 0.06, 6.382], [7.864, 3.404, 5.962], [1.165, 8.214, 6.369], [2.559, 4.74, 5.214], [1.379, 4.453, 7.718], [7.499, 1.194, 9.138], [7.836, 10.121, 15.36], [1.242, 4.994, 6.166], [0.971, 6.608, 6.197], [2.52, 6.723, 9.282], [8.63, 2.66, 13.652], [8.874, 0.397, 9.489], [4.952, 1.783, 10.131], [7.063, 4.103, 9.925], [9.262, 3.897, 6.626], [3.867, 6.323, 8.455], [9.099, 8.177, 12.231], [5.434, 0.229, 7.882], [4.122, 8.143, 6.067], [0.602, 8.439, 10.327], [6.134, 4.733, 8.756], [9.126, 5.378, 7.268], [7.634, 10.082, 6.225], [3.843, 5.244, 7.261], [5.748, 10.076, 18.331], [5.819, 7.478, 20.622], [5.818, 10.201, 20.429], [7.499, 2.141, 17.147], [9.318, 7.478, 20.621], [7.57, 4.992, 22.383], [2.205, 5.035, 18.296], [5.775, 6.26, 16.832], [9.321, 10.201, 20.429], [0.568, 2.551, 22.433], [9.318, 3.699, 22.01], [9.315, 4.814, 18.284], [4.08, 1.978, 16.729], [4.067, 4.992, 22.384], [9.316, 2.227, 20.621], [4.107, 7.511, 16.155], [4.068, 7.8, 22.436], [7.568, 2.55, 22.439], [9.458, 10.033, 18.306], [0.563, 0.911, 18.805], [0.449, 6.144, 18.735], [9.32, 8.948, 22.012], [0.569, 7.8, 22.435], [0.569, 10.243, 22.386], [6.827, 9.352, 12.951], [0.636, 2.225, 17.036], [2.443, 6.477, 16.93], [7.636, 6.125, 18.665], [7.629, 3.565, 18.56], [0.815, 8.97, 18.196], [9.129, 5.824, 16.398], [0.567, 4.993, 22.384], [2.319, 3.698, 22.01], [1.688, 6.674, 12.739], [0.513, 3.686, 18.405], [5.885, 0.87, 16.837], [7.568, 10.241, 22.386], [4.036, 0.971, 18.747], [5.626, 3.345, 17.068], [9.32, 4.952, 20.426], [4.447, 3.718, 14.169], [2.319, 10.201, 20.429], [5.819, 4.952, 20.427], [5.819, 2.227, 20.623], [9.225, 3.387, 16.613], [5.819, 3.699, 22.01], [7.568, 6.363, 20.91], [4.092, 5.664, 18.848], [1.834, 4.713, 14.028], [3.861, 6.26, 14.682], [2.319, 2.226, 20.621], [7.625, 0.808, 18.75], [4.068, 2.551, 22.436], [4.068, 1.112, 20.912], [5.915, 4.914, 18.295], [7.569, 7.8, 22.437], [2.318, 4.952, 20.427], [2.319, 8.948, 22.011], [9.396, 0.935, 16.835], [2.634, 8.788, 15.568], [0.568, 6.362, 20.909], [5.819, 8.948, 22.012], [0.567, 1.112, 20.91], [2.318, 7.478, 20.619], [4.068, 10.242, 22.387], [2.698, 3.396, 17.225], [9.204, 8.4, 17.202], [2.427, 10.041, 18.349], [2.213, 8.665, 12.594], [7.568, 1.112, 20.912], [4.068, 6.363, 20.909], [7.521, 7.358, 16.739], [9.268, 0.197, 15.156], [3.865, 1.242, 14.96], [9.279, 7.521, 13.586], [9.281, 4.504, 15.528], [10.676, 7.0, 14.067], [7.905, 9.147, 11.9], [0.575, 7.691, 16.211], [4.085, 8.906, 17.932], [10.633, 9.793, 15.167], [0.797, 3.422, 13.83], [9.72, 8.593, 10.881], [7.009, 8.669, 18.155], [7.133, 2.917, 14.489], [1.053, 2.359, 15.072], [3.345, 5.62, 12.316], [9.58, 3.941, 14.121], [1.986, 0.296, 14.403], [5.634, 1.739, 12.715]]}, "run_times": ["melt and quench of 2 cells with the learned potential PET-MAD, 64 runs (162 atoms): 2,350 to 7,315 s each on 4 vCPUs (AMD EPYC, Intel Xeon).", "r²SCAN relaxation, 128 runs (162 atoms): 141 to 1,270 s each on 16 vCPUs (AMD EPYC, Intel Xeon).", "HSE06 single point, 4 runs (162 atoms): 645 to 1,052 s each on 16 vCPUs (AMD EPYC, Intel Xeon)."]}